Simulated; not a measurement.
{"formula": "C12H20CuN10O6", "space_group": "P-1", "property": "electric field gradients and quadrupole couplings", "method": {"name": "r²SCAN+rVV10", "program": "dft", "known_error": "In our tests on 74 crystals, none a known magnet or with a U, 83 quadrupole couplings lay typically 10% from the measured ones, but small ones can be far off, and in four salts with nearly degenerate d orbitals Fe's Mössbauer splittings were mostly 1.6 to 3 times too large."}, "notes": ["The gradients are for atoms at rest. Vzz is the tensor's principal value of largest size. A coupling is the size of eQVzz/h, for the isotope's tabulated quadrupole moment Q (Stone, IAEA, INDC(NDS)-0833, 2021). A site's number counts its element's sites in the structure's order.", "The gradients are those of the magnetic state, whose order, uneven filling of the orbitals or slight distortion can give a site a gradient or an asymmetry that the structure's symmetry forbids. Where it makes a site's atoms differ, the largest is given. An NQR line leaves out the hyperfine field of that order, which would split it.", "Our tests had no ²H, and no ¹⁴N in a molecule. Where water or a CH₃, NH₃ or NH₄ group turns, a measured coupling is an average, and can be far smaller.", "The remaining notes are on the crystal's structure and ground state.", "Without a U, the gap in r²SCAN+rVV10 of a compound with moments on an open d shell can be several times too narrow.", "r²SCAN+rVV10 can choose the wrong magnetic order, or give one to a crystal that really has none."], "caution": "Some of these results are doubtful; see the notes after them.", "structure": {"cell": {"a": 5.32, "b": 9.178, "c": 9.26, "alpha": 74.36, "beta": 77.36, "gamma": 86.46}, "sites": [["Cu", "1a", 0, 0, 0], ["C", "2i", 0.0231, 0.3732, 0.1847], ["C", "2i", 0.1363, 0.2987, 0.0718], ["C", "2i", 0.1929, 0.7077, 0.7292], ["C", "2i", 0.367, 0.3433, 0.947], ["C", "2i", 0.3838, 0.6745, 0.5997], ["C", "2i", 0.3911, 0.9362, 0.7695], ["O", "2i", 0.0462, 0.1413, 0.575], ["O", "2i", 0.1157, 0.3484, 0.6315], ["O", "2i", 0.1733, 0.8107, 0.2162], ["N", "2i", -0.0003, 0.8236, 0.9115], ["N", "2i", 0.0024, 0.7716, 0.3374], ["N", "2i", 0.2027, 0.8274, 0.7903], ["N", "2i", 0.3349, 0.0243, 0.861], ["N", "2i", 0.3938, 0.0608, 0.3355], ["H", "2i", 0.0845, 0.4766, 0.201], ["H", "2i", 0.2496, -0.0123, 0.3456], ["H", "2i", 0.3105, 0.5825, 0.5672], ["H", "2i", 0.3349, 0.3271, 0.84], ["H", "2i", 0.3507, 0.1332, 0.4026], ["H", "2i", 0.4067, 0.4626, 0.9279], ["H", "2i", 0.4189, 0.7718, 0.4996], ["H", "2i", 0.4795, 0.0976, 0.8465], ["H", "2i", 0.43, 0.3613, 0.3704], ["H", "2i", 0.4621, 0.7214, 0.0267]], "relaxed_in": "r²SCAN+rVV10", "starting_structure": "a measured one from the Crystallography Open Database"}, "values": {"sites": {"Cu": {"Vzz_1e21_V_per_m2": -8.89, "asymmetry": 0.38, "Vzz_axis": "at 89° to its shortest bond (to N)", "isotope": "63Cu", "quadrupole_coupling_size_MHz": 47.3, "highest_NQR_line_MHz": 24.2}, "C1": {"Vzz_1e21_V_per_m2": 1.3, "asymmetry": 0.47}, "C2": {"Vzz_1e21_V_per_m2": 2.55, "asymmetry": 0.94}, "C3": {"Vzz_1e21_V_per_m2": -3.24, "asymmetry": 0.08}, "C4": {"Vzz_1e21_V_per_m2": 1.14, "asymmetry": 0.27}, "C5": {"Vzz_1e21_V_per_m2": 1.37, "asymmetry": 0.56}, "C6": {"Vzz_1e21_V_per_m2": -2.4, "asymmetry": 0.54}, "O1": {"Vzz_1e21_V_per_m2": 21.6, "asymmetry": 0.74, "isotope": "17O", "quadrupole_coupling_size_MHz": 13.4, "highest_NQR_line_MHz": 3.7}, "O2": {"Vzz_1e21_V_per_m2": -21.1, "asymmetry": 0.96, "isotope": "17O", "quadrupole_coupling_size_MHz": 13.1, "highest_NQR_line_MHz": 3.48}, "O3": {"Vzz_1e21_V_per_m2": 21.8, "asymmetry": 0.84, "isotope": "17O", "quadrupole_coupling_size_MHz": 13.5, "highest_NQR_line_MHz": 3.67}, "N1": {"Vzz_1e21_V_per_m2": 8.58, "asymmetry": 0.18, "isotope": "14N", "quadrupole_coupling_size_MHz": 4.24, "highest_NQR_line_MHz": 3.37}, "N2": {"Vzz_1e21_V_per_m2": 0.43, "asymmetry": 0.6, "isotope": "14N", "quadrupole_coupling_size_MHz": 0.212, "highest_NQR_line_MHz": 0.19}, "N3": {"Vzz_1e21_V_per_m2": -8.05, "asymmetry": 0.46, "isotope": "14N", "quadrupole_coupling_size_MHz": 3.98, "highest_NQR_line_MHz": 3.44}, "N4": {"Vzz_1e21_V_per_m2": 4.56, "asymmetry": 0.29, "isotope": "14N", "quadrupole_coupling_size_MHz": 2.25, "highest_NQR_line_MHz": 1.86}, "N5": {"Vzz_1e21_V_per_m2": -7.31, "asymmetry": 0.48, "isotope": "14N", "quadrupole_coupling_size_MHz": 3.62, "highest_NQR_line_MHz": 3.15}, "H1": {"Vzz_1e21_V_per_m2": 2.88, "asymmetry": 0.06, "isotope": "2H", "quadrupole_coupling_size_MHz": 0.199, "highest_NQR_line_MHz": 0.153}, "H2": {"Vzz_1e21_V_per_m2": 3.03, "asymmetry": 0.17, "isotope": "2H", "quadrupole_coupling_size_MHz": 0.21, "highest_NQR_line_MHz": 0.166}, "H3": {"Vzz_1e21_V_per_m2": 2.75, "asymmetry": 0.04, "isotope": "2H", "quadrupole_coupling_size_MHz": 0.19, "highest_NQR_line_MHz": 0.144}, "H4": {"Vzz_1e21_V_per_m2": 2.71, "asymmetry": 0.02, "isotope": "2H", "quadrupole_coupling_size_MHz": 0.187, "highest_NQR_line_MHz": 0.142}, "H5": {"Vzz_1e21_V_per_m2": 3.47, "asymmetry": 0.16, "isotope": "2H", "quadrupole_coupling_size_MHz": 0.24, "highest_NQR_line_MHz": 0.189}, "H6": {"Vzz_1e21_V_per_m2": 2.86, "asymmetry": 0.04, "isotope": "2H", "quadrupole_coupling_size_MHz": 0.198, "highest_NQR_line_MHz": 0.15}, "H7": {"Vzz_1e21_V_per_m2": 2.79, "asymmetry": 0.02, "isotope": "2H", "quadrupole_coupling_size_MHz": 0.193, "highest_NQR_line_MHz": 0.146}, "H8": {"Vzz_1e21_V_per_m2": 3.4, "asymmetry": 0.11, "isotope": "2H", "quadrupole_coupling_size_MHz": 0.235, "highest_NQR_line_MHz": 0.183}, "H9": {"Vzz_1e21_V_per_m2": 2.73, "asymmetry": 0.02, "isotope": "2H", "quadrupole_coupling_size_MHz": 0.189, "highest_NQR_line_MHz": 0.142}, "H10": {"Vzz_1e21_V_per_m2": 2.77, "asymmetry": 0.02, "isotope": "2H", "quadrupole_coupling_size_MHz": 0.192, "highest_NQR_line_MHz": 0.145}}}, "ground_state": {"method": "r²SCAN+rVV10", "program": "dft", "energy_above_hull_meV_per_atom": 328, "magnetic_order": "ferromagnetic", "kind_of_order_is_decided_in_this_method": false}, "notes_on_the_results": {"notes": ["By Löwdin's projections, Cu's d orbitals hold 9.29 electrons, and dxy + dx²−y² − (dxz + dyz)/2 − dz² is −0.57, with z along the axis of Vzz. These counts move charge from anions to cations, so they compare only between sites with like neighbours, and to about 0.03 electron. A positive imbalance makes Vzz more positive, but uneven p orbitals, which aren't counted, often outweigh it.", "Where the asymmetry is near 1, Vzz's sign and axis say little.", "The remaining notes are on the crystal's structure and ground state.", "Its volume ends 8% smaller than in the measured structure from which it began. The calculation leaves out thermal and zero-point expansion.", "The magnetic order is undecided, since the lowest states are too close to rank with confidence."]}, "run_times": {"this_property": ["r²SCAN+rVV10 single point with electric field gradients (49 atoms, 96 k-points, spin-polarised): 99 s on 16 vCPUs (Intel Xeon).", "r²SCAN+rVV10 single point (49 atoms, 96 k-points, spin-polarised): 42 s on 16 vCPUs (AMD EPYC).", "Together these used 38 vCPU-minutes."]}}